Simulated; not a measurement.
{"formula": "Mn7SnN2", "space_group": "P4/mmm", "property": "magnetic ground state among collinear orders", "method": {"name": "r²SCAN", "program": "dft", "known_error": "On metals of V to Ni other than oxides and halides in our tests, it told rightly whether a magnet has a net moment or is an antiferromagnet in 82 of 96, made strong magnets' net moments 14% too large on average, and gave moments to 13 of 22 that have no magnetic order. Its competing phases and elements may have used any of our builds. Put on one zero, their energies agreed within 0.13 meV per atom in nine of ten, but about one magnetic run in fifty ended in another state."}, "notes": ["The moments are spins alone, and a site's is that within a sphere whose radius is about 0.4 of its atom's shortest bond.", "A label such as Mn1 counts that element's sites, in the structure's order.", "The values with spin–orbit coupling rest on a further run, with no atom moved and the spins started along c. All the others leave it out.", "Moments that are too large can reverse the polarisation's sign, as they do in iron.", "In our tests r²SCAN made most magnetic metals' net moments too large, a few by over half. A weak moment can be several times too large, and even a large one may not be real.", "r²SCAN's large moments on Mn made several metals' volumes over 5% too large in our tests."], "caution": "Some of these results are doubtful; see the notes after them.", "structure": {"cell": {"a": 4.038, "c": 8.062}, "sites": [["Mn", "1a", 0, 0, 0], ["Mn", "1b", 0, 0, 0.5], ["Mn", "1c", 0.5, 0.5, 0], ["Mn", "4i", 0, 0.5, 0.2353], ["Sn", "1d", 0.5, 0.5, 0.5], ["N", "2g", 0, 0, 0.2442]], "relaxed_in": "r²SCAN", "starting_structure": "a calculated one from the Alexandria database"}, "values": {"magnetic_order": "ferrimagnetic", "kind_of_order_is_decided_in_this_method": true, "net_moment_μB_per_formula_unit": 2.59, "magnetisation_T": 0.23, "site_moments_μB": {"Mn1": -3.06, "Mn2": -3.29, "Mn3": -4.06, "Mn4": 3.12, "N": -0.04}, "spin_polarisation_at_fermi_level_percent": -20, "with_spin_orbit": {"sizes_of_spin_moments_μB": {"Mn": {"from": 3.03, "to": 4.04}}, "net_spin_moment_μB_per_formula_unit": 2.78}, "without_it_on_the_same_k_points": {"sizes_of_spin_moments_μB": {"Mn": {"from": 3.03, "to": 4.04}}, "net_spin_moment_μB_per_formula_unit": 2.8}, "list_of_orders": [{"order": "the ground state's order (spins opposed in all of the Mn1–Mn4 pairs at 2.80 Å, all of the Mn3–Mn4 pairs at 2.80 Å, none of the bridged Mn4–Mn4 pairs at 4.04 Å and none of the Mn1–Mn2 pairs at 4.05 Å)", "energy_meV_per_magnetic_atom": -124}, {"order": "spins opposed in none of the Mn1–Mn4 pairs at 2.80 Å, all of the Mn3–Mn4 pairs at 2.80 Å, none of the bridged Mn4–Mn4 pairs at 4.04 Å and all of the Mn1–Mn2 pairs at 4.05 Å", "energy_meV_per_magnetic_atom": -99}, {"order": "spins opposed in half of the Mn1–Mn4 pairs at 2.80 Å, half of the Mn3–Mn4 pairs at 2.80 Å, none of the bridged Mn4–Mn4 pairs at 4.04 Å and none of the Mn1–Mn2 pairs at 4.05 Å", "energy_meV_per_magnetic_atom": -94}, {"order": "spins opposed in half of the Mn1–Mn4 pairs at 2.80 Å, half of the Mn3–Mn4 pairs at 2.80 Å, all of the bridged Mn4–Mn4 pairs at 4.04 Å and all of the Mn1–Mn2 pairs at 4.05 Å", "energy_meV_per_magnetic_atom": -37}, {"order": "parallel spins", "energy_meV_per_magnetic_atom": 0}]}, "ground_state": {"method": "r²SCAN", "program": "dft", "energy_above_hull_meV_per_atom": 0}, "notes_on_the_results": {"notes": ["By their coarse meshes of k-points, the list's energies can be several meV off.", "The polarisation is averaged over about 0.1 eV, and is negative since it favours the minority spin.", "Spins are opposed in all of the Mn1–Mn4 pairs at 2.77 Å and in all of the Mn3–Mn4 pairs at 2.77 Å. The pairs that N bridges at over 140° are Mn–N–Mn at 4.04 Å (176 to 180°), all parallel.", "This is the lowest state found from 34 collinear starts. The list's distances and energies, per Mn, are from rougher runs with fewer k-points, on the structure relaxed from parallel spins. With the two compared states relaxed and with the full k-points, this state lies 128 meV per Mn below parallel spins. The list leaves out further states, from −91 up."]}}